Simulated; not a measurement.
{"formula": "Eu5Zr3S12", "space_group": "P-62m", "property": "vacancy", "of": {"defect": "Zr vacancy", "charge": 0}, "method": {"name": "r²SCAN supercell, relaxed in a fixed cell", "program": "dft", "known_error": "In 25 pure metals the vacancy's energy was 0.3 eV from the measured one on average and up to 1.1 eV off; no alloy or metallic compound was checked, and of magnetic compounds only two oxides, whose O vacancies were 0.3 and 0.9 eV too high."}, "notes": ["It is in a ferromagnetic supercell of 60 atoms that repeats every 11.7 Å.", "Without a U, a semilocal functional misjudges the 4f shell of Eu. So a vacancy that changes the number of 4f electrons may be 1 eV or more off, and in an oxide one that adds to them is probably too cheap.", "In the compound the chemical potential of Zr is at most its element's, and wherever it is lower, the vacancy costs less by as much.", "The remaining notes are on the crystal's structure and ground state.", "r²SCAN can make the volume of a compound of divalent Eu 5% too small.", "r²SCAN can choose the wrong magnetic order in a metal."], "caution": "Some of these results are doubtful; see the notes after them.", "values": {"formation_energy_with_its_atom_put_in_its_element_eV": 7.65, "the_same_with_no_atom_moved_eV": 9.66, "element_as": "ω-Zr (space group P6/mmm, lower in r²SCAN than its usual form)", "change_of_net_moment_muB": 0.0}, "structure": {"cell": {"a": 11.714, "c": 3.915}, "sites": [["Eu", "2c", "1/3", "2/3", 0], ["Eu", "3f", 0.2866, 0, 0], ["Zr", "3g", 0.6745, 0, 0.5], ["S", "3f", 0.5327, 0, 0], ["S", "3f", 0.8221, 0, 0], ["S", "6k", 0.196, 0.4477, 0.5]], "relaxed_in": "r²SCAN", "starting_structure": "a calculated one from the Materials Project"}, "ground_state": {"method": "r²SCAN", "program": "dft", "energy_above_hull_meV_per_atom": 0, "magnetic_order": "ferromagnetic", "kind_of_order_is_decided_in_this_method": false}, "notes_on_the_results": {"notes": ["Those differ slightly, which adds to the error of any difference between the runs, and can by itself fail a check.", "Relaxing moves the nearest atoms: 6 S by between 1.85 Å inwards and 0.39 Å outwards. That counts only the distance from the site, and the whole move is up to 2.29 Å. The distances that shorten by 0.4 Å or more, to under 3.6 Å, are 1 S–S from 3.91 to 2.09 Å, 1 S–S from 3.64 to 2.13 Å, 1 S–S from 3.64 to 3.03 Å and 1 S–S from 5.18 to 3.41 Å.", "The vacancy is set against the supercell relaxed without it, which lies 0.04 eV under the undistorted crystal. A learned potential (PET-OMat) gave DFT its first guess. It also pushed the atoms around this vacancy to look for other minima, and the lowest that it reached in that way led DFT to the form that counts. Such a search can miss a still lower one. Also relaxed: the same site from the undistorted crystal, 1.62 eV higher (its largest move is S's 0.16 Å). That comparison is only on the relaxation's coarser k-points.", "The remaining notes are on the crystal's structure and ground state.", "The magnetic order is undecided, since the lowest states are too close to rank with confidence.", "A non-collinear magnetic order, of which none was calculated, is likely to be lower.", "r²SCAN puts europium's filled 4f states too high, which often closes a gap, and then makes its magnetic order unreliable. In that functional the crystal's electrons nearly fill whole bands, so the real one may well be a semiconductor."]}, "run_times": {"this_property": ["The learned potential PET-OMat, relaxations of a supercell with a vacancy (59 atoms, 1 defect position): 42 s on 16 vCPUs (AMD EPYC).", "r²SCAN relaxation in a fixed cell, 3 runs (3×3×3 k-mesh, spin-polarised): from 4.8 min (59 atoms, 8 steps) to 7.6 min (59 atoms, 6 steps) on 16 vCPUs (AMD EPYC), summing to 18 min.", "r²SCAN single point (20 atoms, 375 k-points, spin-polarised): 3.1 min on 16 vCPUs (AMD EPYC).", "r²SCAN single point (20 atoms, 81 k-points, spin-polarised): 4.0 min on 4 vCPUs (AMD EPYC).", "r²SCAN single point (59 atoms, 3×3×3 k-mesh, spin-polarised): 2.5 min on 16 vCPUs (AMD EPYC).", "r²SCAN single point, 2 runs (5×5×5 k-mesh, spin-polarised): 16 min (60 atoms) and 18 min (59 atoms) on 32 vCPUs.", "Together these used 25 vCPU-hours.", "Its runs, timed or not, include those on the perfect crystal, but not any shared ones behind its element's energy."]}}